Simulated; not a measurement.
{"formula": "Sr8AuBi5", "space_group": "I-4", "property": "relaxed structure and formation energy", "method": {"name": "r²SCAN+rVV10", "program": "dft"}, "notes": ["A learned potential took the relaxation's first steps, and DFT finished it. No distortion of lower symmetry was looked for, except any that an order of spins or orbitals brings, so the crystal may be unstable against one.", "The values with spin–orbit coupling rest on a further run, with no atom moved. All the others leave it out. In our tests on four compounds of Pb, formation energies lay 0.12 eV per atom below measured enthalpies on average without the coupling, and 0.03 below with it.", "The hull is built from a list of measured and predicted phases of these elements, in the same method. Most of those were relaxed by a learned potential and then loosely by DFT, which in a few left the potential's cell as it was.", "In our tests the cohesive energies of 22 transition metals missed by 0.4 eV per atom on average, and a compound carries its elements' errors in proportion.", "Without spin–orbit coupling, which lowers free atoms of Tl, Pb, Bi and Po, the cohesive energy is too high.", "A label such as Sr1 counts that element's sites, in the structure's order.", "The formation energy is relative to fcc Sr (ferromagnetic in r²SCAN+rVV10, unlike the real metal; the moments lower that metal by about 8 meV per Sr atom), fcc Au and rhombohedral Bi.", "Our list of phases has no other structure of this formula, so none was compared.", "Its two gaps alone don't show whether spin–orbit coupling has inverted the bands.", "Without spin–orbit coupling, the gap in r²SCAN+rVV10 of a compound of Pb, Bi or Po can be far wider than the real one, as it is in PbTe and Bi₂Te₃.", "With spin–orbit coupling a gap in r²SCAN+rVV10 is usually too narrow, unless the bands are inverted, so it needn't be nearer the real one than the gap without."], "values": {"formation_energy_eV_per_atom": -1.075, "energy_above_hull_meV_per_atom": 26, "cohesive_energy_eV_per_atom": 3.37, "band_gap_eV": 0.82, "gap_is_direct": false, "least_direct_gap_eV": 0.99, "density_g_per_cm3": 6.35, "volume_Å3_per_atom": 36.26, "magnetic_order": "none", "formation_energy_with_spin_orbit_eV_per_atom": -1.053, "band_gap_with_spin_orbit_eV": 0.38, "least_direct_gap_with_spin_orbit_eV": 0.49, "dimensions_of_bonding": 3, "is_polar": false, "nearest_neighbours_Å": {"Sr–Bi": 3.33, "Sr–Au": 3.38}, "neighbours": {"Sr1": "5 Bi at 3.35 to 3.65 Å, 1 Au at 3.38 Å and 3 Sr (1 at 3.78, 1 at 3.81 and 1 at 3.92 Å)", "Sr2": "5 Bi at 3.33 to 3.63 Å, 1 Au at 3.72 Å and 3 Sr (1 at 3.81, 1 at 3.92 and 1 at 3.96 Å)", "Au": "8 Sr (4 at 3.38 and 4 at 3.72 Å)", "Bi1": "8 Sr (4 at 3.35 and 4 at 3.55 Å)", "Bi2": "8 Sr at 3.33 to 3.65 Å"}, "lowest_mixture_of_other_formulas": [{"formula": "Sr5AuBi3", "space_group": "P6_3/mcm", "share_of_atoms": 0.643, "formation_energy_eV_per_atom": -1.093, "structure_is_from": "our own calculations"}, {"formula": "Sr3Bi2", "space_group": "R-3", "share_of_atoms": 0.357, "formation_energy_eV_per_atom": -1.116, "structure_is_by_analogy": true}], "energy_above_that_mixture_meV_per_atom": 26}, "structure": {"cell": {"a": 10.045, "c": 10.064}, "sites": [["Sr", "8g", 0.0707, 0.3257, 0.9515], ["Sr", "8g", 0.0759, 0.1817, 0.3135], ["Au", "2a", 0, 0, 0], ["Bi", "2c", 0, 0.5, 0.25], ["Bi", "8g", 0.1305, 0.2505, 0.6323]], "relaxed_in": "r²SCAN+rVV10", "before_relaxation": {"source": "a calculated one from the Alexandria database", "space_group": "I-4", "cell": {"a": 10.165, "c": 10.184}, "sites": [["Sr", "8g", 0.0699, 0.3247, 0.9511], ["Sr", "8g", 0.0752, 0.1826, 0.3148], ["Au", "2a", 0, 0, 0], ["Bi", "2c", 0, 0.5, 0.25], ["Bi", "8g", 0.1308, 0.2505, 0.6327]]}}, "notes_on_the_results": {"notes": ["The relaxed crystal is itself among the listed phases, one from Alexandria.", "No moments survive from a start with parallel spins.", "The band gap is indirect, from a point near k = (0.03, 0.23, 0) to a point near k = (0.5, 0, 0.39). At their nearest, the two edges' k-points lie 0.30 Å⁻¹ apart. The least direct gap lies at a point near k = (0.39, 0.06, 0). Here k is in the reciprocal axes of the conventional cell."], "on_the_method": {"known_error": "On compounds with a large volume per atom in our tests, it missed measured formation enthalpies by 0.06 eV per atom and volumes by 1.7% on average. Its competing phases and elements may have used any of our builds. Put on one zero, their energies agreed within 0.13 meV per atom in nine of ten, but about one magnetic run in fifty ended in another state."}}, "run_times": {"relaxation_and_ground_state": ["The learned potential PET-MAD, first guess at the structure, which DFT may not use (14 atoms): 16 s on 4 vCPUs (AMD EPYC).", "r²SCAN+rVV10 single point, 2 runs (14 atoms, 3×3×3 k-mesh): 13 s and 31 s (spin-polarised) on 4 vCPUs (AMD EPYC).", "r²SCAN+rVV10 single point (14 atoms, 128 k-points): 13 s on 16 vCPUs (AMD EPYC).", "r²SCAN+rVV10 relaxation, 2 runs (14 atoms): 7 s (72 k-points, 2 steps) and 14 s (32 k-points, 5 steps) on 16 vCPUs (AMD EPYC).", "r²SCAN+rVV10 single point with band energies, 4 runs (14 atoms, 45 k-points): from 11 s (bands at 15 k-points) to 18 s (bands at 35 k-points) on 16 vCPUs (AMD EPYC), summing to 63 s.", "r²SCAN+rVV10+SOC single point with band energies, 2 runs (14 atoms, 3×3×3 k-mesh): 20 s (with a search for the band edges over many further k-points) and 26 s (bands at 13 k-points) on 16 vCPUs (AMD EPYC).", "Together these used 42 vCPU-minutes."]}}